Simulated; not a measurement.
{"formula": "GaCr2Ti2S8", "space_group": "Imm2", "property": "relaxed structure and formation energy", "method": {"name": "r²SCAN", "program": "dft", "known_error": "On magnetic metals in our tests, it missed measured formation enthalpies by 0.08 eV per atom and volumes by 2% on average. Its competing phases and elements may have used one too. Put on one zero, their energies agreed within 0.13 meV per atom in nine of ten, but about one magnetic run in fifty ended in another state."}, "notes": ["A learned potential took the relaxation's first steps, and DFT finished it. No distortion of lower symmetry was looked for, except any that an order of spins or orbitals brings, so the crystal may be unstable against one.", "The hull is built from a list of measured and predicted phases of these elements, in the same method. Most of those were relaxed by a learned potential and then loosely by DFT, which in a few left the potential's cell as it was.", "In our tests the cohesive energies of 22 transition metals missed by 0.4 eV per atom on average, and a compound carries its elements' errors in proportion.", "The states at the Fermi level are averaged over about 0.1 eV.", "A label such as S1 counts that element's sites, in the structure's order.", "Our list of phases has no other structure of this formula, so none was compared.", "Without a U, r²SCAN can turn an insulating sulfide or selenide with moments into a metal, as r²SCAN did GaV₄S₈ in our tests, though most such metals had no gap in HSE06 either.", "r²SCAN can give a metal moments that are too large, or that the real one lacks, and can choose the wrong order."], "values": {"formation_energy_eV_per_atom": -1.241, "energy_above_hull_meV_per_atom": 0, "cohesive_energy_eV_per_atom": 4.53, "band_gap_eV": 0.0, "states_at_fermi_level_per_eV_per_atom": 0.06, "unenhanced_sommerfeld_coefficient_mJ_per_K2_per_mol_of_atoms": 0.14, "density_g_per_cm3": 3.56, "volume_Å3_per_atom": 18.88, "magnetic_order": "ferromagnetic", "kind_of_order_is_decided_in_this_method": true, "net_moment_μB_per_formula_unit": 6.94, "dimensions_of_bonding": 3, "is_polar": true, "nearest_neighbours_Å": {"Ga–S": 2.29, "Ti–S": 2.31, "Cr–S": 2.38}, "neighbours": {"Ga": "4 S (2 at 2.29 and 2 at 2.32 Å) [GaS₄ tetrahedron]", "Cr": "6 S at 2.38 to 2.46 Å [CrS₆ octahedron, angles 84 to 94°]", "Ti": "6 S at 2.31 to 2.62 Å and 1 Ti at 3.05 Å [TiS₆ octahedron, uneven bonds, angles 78 to 98°]", "S1": "1 Ti at 2.31 Å and 2 Cr at 2.38 Å", "S2": "1 Ga at 2.32 Å, 2 Cr at 2.46 Å and 1 Ti at 2.62 Å", "S3": "2 Ti at 2.35 Å and 1 Cr at 2.39 Å", "S4": "1 Ga at 2.29 Å, 1 Cr at 2.45 Å and 2 Ti at 2.59 Å"}, "shortest_distances_of_other_pairs_Å": {"Cr–Ti": 3.19, "Cr–Cr": 3.43}, "lowest_mixture_of_other_formulas": [{"formula": "GaCrS3", "space_group": "Pnma", "share_of_atoms": 0.385, "formation_energy_eV_per_atom": -0.949, "structure_is_by_analogy": true}, {"formula": "CrTi4S8", "space_group": "C2/m", "share_of_atoms": 0.333, "formation_energy_eV_per_atom": -1.499, "structure_is_by_analogy": true}, {"formula": "TiS2", "space_group": "P-3m1", "share_of_atoms": 0.154, "formation_energy_eV_per_atom": -1.498, "structure_is_from": "the Materials Project"}, {"formula": "Cr2S3", "space_group": "R-3", "share_of_atoms": 0.128, "formation_energy_eV_per_atom": -1.044, "structure_is_from": "the Materials Project"}], "energy_above_that_mixture_meV_per_atom": -12}, "structure": {"cell": {"a": 7.027, "b": 7.087, "c": 9.857}, "sites": [["Ga", "2a", 0, 0, 0], ["Cr", "4d", 0, 0.2419, 0.3739], ["Ti", "4c", 0.2168, 0, 0.5983], ["S", "4c", 0.2352, 0, 0.364], ["S", "4c", 0.2668, 0, 0.8617], ["S", "4d", 0, 0.2509, 0.6158], ["S", "4d", 0, 0.2703, 0.1265]], "relaxed_in": "r²SCAN", "before_relaxation": {"source": "a guess, made by putting other elements into another crystal's structure, and relaxing or resizing it with learned potentials", "space_group": "Imm2", "cell": {"a": 7.014, "b": 7.016, "c": 9.886}, "sites": [["Ga", "2a", 0, 0, 0], ["Cr", "4d", 0, 0.2399, 0.3769], ["Ti", "4c", 0.2178, 0, 0.6037], ["S", "4c", 0.2378, 0, 0.3695], ["S", "4c", 0.266, 0, 0.8634], ["S", "4d", 0, 0.2532, 0.6175], ["S", "4d", 0, 0.2685, 0.1298]]}}, "notes_on_the_results": {"notes": ["Through its 4 S, Ga shares corners with 6 Cr and 6 Ti. Through its 6 S, Cr shares edges with 2 Cr and 4 Ti, and corners with 3 Ga. Through its 6 S, Ti shares edges with 4 Cr and 2 Ti, and corners with 3 Ga.", "The formation energy is relative to α-Ga, antiferromagnetic bcc Cr, ω-Ti (lower in r²SCAN than its usual form) and orthorhombic S₈.", "The relaxed crystal is itself among the listed phases, one built by analogy with a form of GaTi₂V₂S₈.", "It has no gap, as the valence and conduction bands overlap, by at least 0.27 eV."]}, "run_times": {"relaxation_and_ground_state": ["The learned potential PET-OMat, first guess at the structure, which DFT may not use (13 atoms): 14 s on 4 vCPUs (AMD EPYC).", "r²SCAN single point, 2 runs (13 atoms): 20 s (48 k-points, spin-polarised) and 21 s (192 k-points, light settings) on 4 vCPUs (AMD EPYC).", "r²SCAN single point, 17 runs (spin-polarised): from 12 s (13 atoms, 192 k-points, light settings) to 52 s (26 atoms, 96 k-points, light settings) on 16 vCPUs (AMD EPYC), summing to 7.9 min.", "r²SCAN relaxation, 2 runs (13 atoms, spin-polarised): 26 s (180 k-points, 5 steps) and 34 s (192 k-points, 6 steps) on 16 vCPUs.", "r²SCAN single point with band energies, 2 runs (13 atoms, 384 k-points, spin-polarised): 30 s (bands at 13 k-points) and 56 s (bands at 176 k-points) on 16 vCPUs (AMD EPYC).", "Together these used 2.8 vCPU-hours."]}}